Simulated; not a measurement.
{"title": "A matched pair for the selective deposition of SiGe or Ge: GeCl₄, with no inhibitor, on bare Si and on Si₃N₄", "precursor": "GeCl₄ [germanium tetrachloride]", "series": ["Selective deposition: each precursor, with no inhibitor, on two surfaces. The first is bare Si(100), with buckled dimers (p(2×2)), and the second is amorphous Si₃N₄ with 4.3 NH₂ and 4.3 NH per nm²", "Selective deposition: GeCl₄ [germanium tetrachloride], with no inhibitor, on two surfaces. The first is bare Si(100), with buckled dimers (p(2×2)), and the second is each member in turn"], "method": "Plane-wave PAW DFT, on periodic slabs. Learned potentials quenched any glass and proposed the poses and paths, and r²SCAN+rVV10 refined the lowest, so it gives the structures, bond lengths and charges. The other functionals' energies are single points on those structures, with hybrids only where the slab has a gap. A lower pose or path may exist, and only a few sorts of first reaction were searched.", "known_errors": "Such calculations failed our test of whether they predict a measured selectivity. A kinetic rule, which we fixed beforehand, turned their energies into a call of growth on one surface, on the other, or with no selectivity. It was right for 22 of 50 published cases (44%), where always saying “no selectivity” is right for 25. Of the 25 selective cases it got 6 and had 3 backwards, and it called 9 of the other 25 selective. Where all the functionals agreed it was right for 19 of 38. On 24 further cases it got 11, as does that same guess. This tests the slabs, the energies and that rule together, and says nothing of any one energy's accuracy. The simpler comparisons of rates that are given here weren't tested themselves, and neither they nor the methods' agreement should be read as a forecast of whether or where a film grows. Each surface is one small, ideal patch, which is taken to stay as it is. A rate is that of the most reactive site that was found, however scarce, so a face with few such sites can seem as reactive as one with many. Steps, grain boundaries, dirt, later reactions, the precursor's decomposition in the gas and the growth of nuclei are left out, so a ratio of first steps' rates isn't a film's selectivity. This method's transition states missed our check against measurements: r²SCAN+rVV10 put 18 of 19, mostly of small molecules on silicon and metals, lower against the gas than experiments do, and was off by 0.38 eV on average (76% of their mean size, or 3.7 decades in a rate at 250 °C), and rev-vdW-DF2 by 0.30 eV (59%). A second check judged r²SCAN+rVV10's mean errors by pass marks that we fixed beforehand. Its measurements are mostly of small molecules, and its desorptions mostly of weakly bound ones, near 200 K. The 55 free-energy barriers to desorption from metals were 22% off, mostly too high, which passes, but is no better than guessing one value for all (rev-vdW-DF2 was 30% off, mostly too low, and misses). Without Au and Ag r²SCAN+rVV10's error is 32%, which would miss. The 31 on bare oxides and graphite were 18% off, which passes (rev-vdW-DF2 was 29% off, and misses). The 20 prefactors of desorption were 1.5 decades off, mostly too high, which only just passes, but is no better than guessing one value for all. The 16 free-energy barriers to a first reaction on metals were 26% off, mostly too low, which misses (rev-vdW-DF2 was 26% off, mostly too low, and misses). The 14 free-energy barriers to a layer's decomposition on metals were 51% off, mostly too high, which misses, and is no better than guessing one value for all (rev-vdW-DF2 was 50% off, and misses). The worst was four times too high, in a perfect layer that left its fragments no free site, and 3 more layers gave no value. The 10 chances that a precursor reacts at a collision were 4.2 decades off, too high in 8, which misses, and is no better than guessing one value for all (rev-vdW-DF2 was 4.0 decades off, too high in 8, and misses). About half of those references are our estimates from the dose that saturates a face, whereas the calculation is for its best site. The 12 chances that H₂ or CH₄ reacts at a collision with a metal were 1.6 decades off, too high in 12, which passes (rev-vdW-DF2 was 1.0 decades off, too high in 10, and passes). The 43 full layers' densities were 27% off, which misses. On metals the outcome was right for 42 of 43 molecules that react on heating, and 18 of 27 that leave whole, which misses. Another 5 of its slowest cases hadn't ended. No rate was checked for a precursor of Mo, Ru or Hf, on a native oxide, or for any precursor on a layer. The Si₃N₄ slab isn't in its lowest form. The values here count from the slab as it was prepared, unless they say otherwise.", "definitions": "Energies are electronic ones, in eV, with no zero-point term. A binding energy, a top and a reaction energy count from the surface and the molecule apart, and are negative where they lie lower. A reaction's top is its highest saddle, or what stands in for one, and its products may lie higher still. Its barrier is that top above the whole molecule's bound state, as it's given. No barrier was searched between that state and the gas or a path's start, so the desorption barrier is taken as the binding's size. A reaction's values are those of the site where its path was followed, and its product may lie lower at another. A table of the fastest reaction's rates takes each method's own fastest at each temperature. A star marks what is bound to the surface, and ·H a molecule or ligand that has taken up a hydrogen.", "rates": {"about": "Rates are by transition-state theory, from each named method's energies on r²SCAN+rVV10's structures, with a value for each temperature. The spread is the range of the methods' logarithms. rev-vdW-DF2 and optB88-vdW are close kin, so their agreement shows little. Gases are ideal, with their translation, rigid rotation, symmetry number and spin. Calculated vibrations are r²SCAN+rVV10's harmonic ones, of the whole molecule and of the surface's light atoms that it engages. A small imaginary one counts as real, and any under 50 cm⁻¹ is raised to that. Every site is taken to cover 0.2 nm², to match the calculated one, to ignore its neighbours and to trap each molecule that strikes it while it's empty. Desorption follows from that by detailed balance. “At once” marks a constant over kT/h, about 10¹³ s⁻¹, where this theory fails and no spread is given. A reaction's rate is how fast an unreacted site is converted for good, if that were its only reaction. A product can fall back until its by-product leaves, or until a further step uses it up, which is assumed to take a second. Only the time that a site spends unreacted is counted, so a rate can exceed that step's. The rate includes the wait for a molecule, so it can't exceed the collisions, and methods that all reach that limit may still differ on the barrier. Tunnelling, other conformers and a weakly bound molecule's free gliding are left out, so the spread isn't the whole error. These are single steps on an ideal face, and not rates of growth.", "celsius": [400, 500, 600], "pressures_Pa": {"precursor": 10}}, "surfaces": {"bare Si": {"is": "bare Si(100), with buckled dimers (p(2×2))", "note": "The p(2×2) buckling stands in for the real face's closely related c(4×2).", "slab's_band_edges_from_the_vacuum_eV": {"r²SCAN+rVV10": {"highest_filled": -5.35, "lowest_empty": -4.9}, "HSE06-D3(BJ)": {"highest_filled": -5.51, "lowest_empty": -4.7}}}, "Si₃N₄": {"is": "amorphous Si₃N₄ with 4.3 NH₂ and 4.3 NH per nm²", "note": "This is one patch of 1.2 nm² of one glass, whose sites differ from each other and from other patches'. Its top has tetrahedra that share an edge, which may be unusually reactive.", "slab's_band_edges_from_the_vacuum_eV": {"r²SCAN+rVV10": {"highest_filled": -4.53, "lowest_empty": -0.76}, "HSE06-D3(BJ)": {"highest_filled": -5.15, "lowest_empty": -0.75}}}}, "precursor_on_the_clean_surfaces": {"bare Si": {"cell": "1.18 nm², 72 atoms before the gas, 2×2 k-points and 510 eV", "doubts": ["Scissions were searched for within a row of dimers. One across the trough between two rows is given only if a pose fell that way, and its top might be lower, as one molecule's was by 0.25 eV.", "Some of these results are doubtful; see the notes after them."], "whole_molecule": {"held_by": "no bond or hydrogen bond, going by distances", "shortest_distances_Å": {"its Cl to the face's Si": 3.1}, "binding_energy_eV": {"r²SCAN+rVV10": -0.45, "rev-vdW-DF2": -0.46, "optB88-vdW": -0.59, "HSE06-D3(BJ)": -0.65, "spread": "0.20 eV (44%)"}, "vibrations": "calculated", "desorption": {"log10_rate_constant_per_second": {"r²SCAN+rVV10": [13.1, "at once", "at once"], "rev-vdW-DF2": [13.0, "at once", "at once"], "optB88-vdW": [12.1, 12.5, 12.8], "HSE06-D3(BJ)": [11.6, 12.1, 12.5], "spread": [1.5, null, null]}}}, "fastest_reaction_by_r²SCAN+rVV10_at_500_C": {"equation": "GeCl₄ → GeCl₃* + Cl*", "doubts": ["Some of these results are doubtful; see the notes after them."], "sort": "scission of its Ge–Cl bond", "lengths_at_its_top_Å": {"Ge–Cl, parting": 2.23, "Ge–Si, forming": 3.54, "Cl–Si, forming": 2.45}, "barrier_eV": {"r²SCAN+rVV10": 0.09, "rev-vdW-DF2": 0.09, "optB88-vdW": 0.11, "HSE06-D3(BJ)": 0.12, "spread": "0.03 eV"}, "top_eV": {"r²SCAN+rVV10": -0.36, "rev-vdW-DF2": -0.38, "optB88-vdW": -0.48, "HSE06-D3(BJ)": -0.53, "spread": "0.17 eV (47%)"}, "reaction_energy_eV": {"r²SCAN+rVV10": -3.24, "rev-vdW-DF2": -3.09, "optB88-vdW": -3.28, "HSE06-D3(BJ)": -3.44, "spread": "0.35 eV (11%)"}, "vibrations": "calculated", "log10_prefactor_per_second_at_500_C": 12.3, "notes_on_the_results": {"doubts": ["Another proposed path, which might be lower, came to nothing in DFT."]}}, "log10_rate_of_the_fastest_reaction_per_site_per_second": {"r²SCAN+rVV10": [2.7, 2.4, 2.3], "rev-vdW-DF2": [2.7, 2.5, 2.3], "optB88-vdW": [3.5, 3.2, 2.9], "HSE06-D3(BJ)": [3.7, 3.4, 3.2], "spread": [1.0, 1.0, 0.9]}, "notes_on_the_results": {"doubts": ["The search for poses also met a reacted state (GeCl₄ → GeCl₂* + Cl* + Cl*) at about -4.9 eV in r²SCAN+rVV10, below the bound molecule and every product on the surface that is given. No path to it is given, so the molecule may be held more firmly than these values and rates suggest."]}}, "Si₃N₄": {"cell": "1.16 nm², 105 atoms before the gas, 1×1 k-points and 510 eV", "doubts": ["Some of these results are doubtful; see the notes after them."], "whole_molecule": {"held_by": "1 bond between its Ge and the face's N and 4 hydrogen bonds between its Cl and the face's H", "shortest_distances_Å": {"its Ge to the face's N": 1.8, "its Cl to the face's H": 2.24}, "its_most_stretched_bond": "Ge–Cl, by 14%", "bader_charge_of_the_bound_molecule_e": -0.37, "binding_energy_eV": {"r²SCAN+rVV10": -1.12, "rev-vdW-DF2": -1.04, "optB88-vdW": -1.2, "HSE06-D3(BJ)": -1.35, "ωB97M-V": -1.13, "spread": "0.31 eV (28%)"}, "vibrations": "calculated", "desorption": {"log10_prefactor_per_second_at_500_C": 16.7, "log10_rate_constant_per_second": {"r²SCAN+rVV10": [9.6, 10.6, 11.3], "rev-vdW-DF2": [10.2, 11.1, 11.7], "optB88-vdW": [9.0, 10.0, 10.8], "HSE06-D3(BJ)": [7.9, 9.1, 9.9], "ωB97M-V": [9.6, 10.5, 11.2], "spread": [2.3, 2.0, 1.8]}}}, "fastest_reaction_by_r²SCAN+rVV10_at_500_C": {"equation": "N–H* + GeCl₄ → N–GeCl₃* + HCl", "sort": "exchange of its Cl with the face's N–H", "lengths_at_its_top_Å": {"N–H, parting": 3.48, "Ge–Cl, parting": 3.19, "Ge–N, forming": 1.82}, "barrier_eV": {"r²SCAN+rVV10": 0.74, "rev-vdW-DF2": 0.75, "optB88-vdW": 0.75, "HSE06-D3(BJ)": 0.8, "ωB97M-V": 0.85, "spread": "0.11 eV (15%)"}, "top_eV": {"r²SCAN+rVV10": -0.38, "rev-vdW-DF2": -0.3, "optB88-vdW": -0.45, "HSE06-D3(BJ)": -0.55, "ωB97M-V": -0.28, "spread": "0.27 eV (71%)"}, "reaction_energy_with_the_by_product_in_the_gas_eV": {"r²SCAN+rVV10": -0.06, "rev-vdW-DF2": -0.03, "optB88-vdW": -0.16, "HSE06-D3(BJ)": -0.28, "ωB97M-V": -0.18, "spread": "0.25 eV"}, "desorption_barrier_of_the_by_product_eV": {"r²SCAN+rVV10": 0.41, "rev-vdW-DF2": 0.34, "optB88-vdW": 0.37, "HSE06-D3(BJ)": 0.43, "ωB97M-V": 0.29, "spread": "0.14 eV (34%)"}, "vibrations": "calculated", "log10_prefactor_per_second_at_500_C": 12.1, "notes_on_the_results": {"doubts": ["At its path's end the HCl has given its proton to another atom, so its desorption energy includes its forming again."]}}, "log10_rate_of_the_fastest_reaction_per_site_per_second": {"r²SCAN+rVV10": [1.4, 1.1, 0.9], "rev-vdW-DF2": [0.8, 0.6, 0.4], "optB88-vdW": [1.9, 1.6, 1.3], "HSE06-D3(BJ)": [2.6, 2.2, 1.9], "ωB97M-V": [0.6, 0.5, 0.3], "spread": [2.0, 1.7, 1.6]}, "notes_on_the_results": {"doubts": ["One of the face's protons moved to, or well towards, another atom under the bound molecule. The binding includes that, and no barrier to it was searched for."]}}}, "comparison": {"about": "These are calculated steps on ideal slabs, and no forecast of whether or where a film grows, even where the methods agree. A rule that we built on such steps called 22 of 50 published cases of selective deposition rightly (44%), where always saying “no selectivity” gets 25. What follows comes from the same states as the rates above. The precursor's uptake is how often an empty site gains it for at least a second. Where the bound molecule stays that long, every collision is assumed to count, less any that a calculated saddle before that state turns back. Otherwise it's the collisions times the chance of its likeliest reaction that leaves its central atom there. It has a range where a product can fall back or carry that atom off, or where the whole molecule, if it ignored its neighbours, would fill most sites but leaves within a second, as the further step that uses that state up takes a second or no time. Where r²SCAN+rVV10 has a by-product leave within that second, its calculated exit is the further step, and gives no range.", "log10_of_the_precursor's_uptake_on_bare Si_over_that_on_Si₃N₄": {"r²SCAN+rVV10": [1.3, 1.3, 1.4], "rev-vdW-DF2": [2.0, 1.9, 1.9], "optB88-vdW": [1.5, 1.6, 1.6], "HSE06-D3(BJ)": [1.1, 1.2, 1.3], "spread": [0.9, 0.7, 0.6]}, "at_500_C": "By r²SCAN+rVV10, on bare Si the precursor is taken up by reacting (GeCl₄ → GeCl₃* + Cl*), at about 10^2 s⁻¹. On bare Si that reaction may have an easier way than the one that is given, so the rate may be too low. On bare Si a reaction whose path wasn't found could be faster. On Si₃N₄ the precursor is taken up by reacting (N–H* + GeCl₄ → N–GeCl₃* + HCl), at about 10^1 s⁻¹. Its calculated uptake is at least tenfold faster on bare Si by all 4 methods. It's over 1 s⁻¹ on both by all 4 methods."}, "run_times": {"about": "Measured hours of all the calculations that this pair draws on, most of which other records share. A card is a GPU.", "programs": ["dft", "dft", "PET-MAD-S 1.6.0", "simple-dftd3 1.7"], "r²SCAN+rVV10": {"core_hours": 86.97}, "rev-vdW-DF2": {"core_hours": 3.86}, "optB88-vdW": {"core_hours": 4.29}, "HSE06-D3(BJ)": {"core_hours": 13.29}, "ωB97M-V": {"core_hours": 19.42, "card_hours": 0.01}, "searches, and other runs": {"core_hours": 36.33, "card_hours": 0.07}}}